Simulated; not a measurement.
{"material": "amorphous Zn₄₆In₃₂Ga₂₂ oxide", "nominal_atomic_percent": {"Ga": 9.69, "In": 14.1, "O": 55.95, "Zn": 20.26}, "how_its_cells_were_made": "The learned potential PET-MAD-S 1.6 cooled 6 melts of about 101 atoms (starting temperature 3000 to 3500 K) at 66 to 77 K/ps, with its pressure corrected to DFT's, to 45% of their starting temperature, and then to 300 K in a few ps. VASP, in r²SCAN+rVV10 without spin, then relaxed each glass's atoms and volume at 0 K. Springs kept the hot anions from pairing. So fast a quench leaves more disorder than a real glass has, and the composition may really crystallise or unmix.", "cells": 6, "density": {"method": "The volume that VASP's r²SCAN+rVV10 gave after the learned potential's quench.", "known_error": "It was 4% from the measured density (root mean square) in 45 oxide glasses and dense films.", "g_per_cm3": 5.96}, "thermal_conductivity": {"method": "Calculated by the harmonic theory of Allen and Feldman, in r²SCAN+rVV10 without spin, by our plane-wave PAW DFT code. That relaxed each cell's atoms again at its volume, to 0.003 eV/Å, and found its force constants by perturbation theory, at 500 eV and Γ. They were interpolated to 4×4×4 wavevectors, with the long-ranged forces of the Born charges. A mode's diffusivity sums its couplings to the others by the heat flux, and we gave that sum's delta function a Gaussian's standard deviation of 0.93 to 1 meV, which is four spacings of the lower half of the modes. The modes have Bose–Einstein statistics, and the structure is frozen at every temperature. Anharmonicity, the long free paths of sound waves, any electrons' heat and a film's interfaces are left out.", "known_error": "It usually reads low, and it failed its check on films. For about 55 bulk oxide glasses at room temperature, it gave a median 0.8 of the measured value, and 0.65 to 1.1 for eight in ten. About a quarter of those were measured as diffusivities, which we multiplied by our own heat capacities. For 19 oxide and nitride films the median was 0.8 too, but that range was 0.5 to 1.6, and it predicted the changes between one laboratory's films no better than assuming none. In–Zn and In–Ga–Zn oxides read 0.45 to 0.75, and no oxide of Hf or Zr could be checked. Other temperatures are nearly unchecked, and the cold values can be much lower still, as Si₃N₄'s was at 100 K.", "numerical_tests": "In tests on three to fourteen oxide cells each, other k-points, a higher cutoff or HSE06 moved the value at 300 K by under 2%. Twice the atoms moved Al₂O₃'s by 2%, and SiO₂'s by −1 ± 8%. VASP's force constants, with our own sum, agreed within 3% in two cells.", "cautions": ["Some of these results are doubtful; see the notes after them."], "at_300_k_w_per_m_k": 0.767, "its_standard_error_over_the_cells": 0.02, "by_cell_at_300_k_w_per_m_k": {"1": 0.778, "2": 0.796, "3": 0.718, "4": 0.704, "5": 0.818, "6": 0.788}, "thermal_diffusivity_at_300_k_mm2_per_s": 0.295, "by_temperature_w_per_m_k": {"100 K": 0.45, "150 K": 0.581, "200 K": 0.668, "250 K": 0.727, "300 K": 0.767, "400 K": 0.816, "500 K": 0.842, "600 K": 0.857}, "notes_on_the_results": {"cautions": ["In cell 5, the Bragg reflections are near or over our limit for a glass, so there may be some crystalline order."]}}, "minimum_thermal_conductivity": {"method": "Cahill and Pohl's formula, for comparison, with the speeds of sound from Voigt's averages of VASP's r²SCAN+rVV10 elastic constants. For those a learned potential proposed how the ions follow a strain.", "known_error": "For about 75 oxides and nitrides, the value at 300 K was a median 1.0 times the measured one, and 0.7 to 1.6 for eight in ten. Such cells' Young's moduli average about a fifth under the measured ones, so the speeds are probably a tenth low.", "longitudinal_and_transverse_speeds_km_per_s": [5.05, 2.52], "at_300_k_w_per_m_k": 0.93, "at_high_temperature_w_per_m_k": 1.0}, "thermodynamics": {"method": "Our harmonic sums over the same r²SCAN+rVV10 modes of our DFT code, at constant volume.", "known_error": "They weren't checked against measurements. They leave out anharmonicity, expansion, the glass transition and the configurational entropy.", "heat_capacity_j_per_g_k": {"100 K": 0.201, "150 K": 0.288, "200 K": 0.354, "250 K": 0.402, "300 K": 0.436, "400 K": 0.479, "500 K": 0.503, "600 K": 0.517}, "vibrational_entropy_at_300_k_j_per_k_and_mole_of_atoms": 22.3, "zero_point_energy_mev_per_atom": 61.2}, "vibrations": {"method": "Our sums over the same harmonic r²SCAN+rVV10 modes and Allen–Feldman diffusivities of our DFT code, with the cells pooled. A participation ratio is 1 where all atoms share a mode's energy equally.", "known_error": "They weren't checked against measurements. In four cells of various glasses, VASP's wavenumbers agreed within about 5 cm⁻¹ (root mean square). So small a cell describes the lowest band poorly, and overstates a localised mode's participation ratio.", "columns": ["per cent of the modes", "their mean diffusivity in mm²/s", "per cent of the conductivity at 300 K", "their mean participation ratio at Γ", "per cent of the infrared intensity at Γ, by the Born charges of every cell"], "by_wavenumber_per_cm": {"0 to 50": [1.9, 0.815, 6.6, 0.2, 0.3], "50 to 100": [10.0, 0.444, 18.8, 0.3, 1.2], "100 to 150": [13.2, 0.381, 20.9, 0.33, 2.0], "150 to 200": [9.7, 0.357, 14.1, 0.38, 3.8], "200 to 250": [8.7, 0.276, 9.4, 0.38, 4.7], "250 to 300": [7.4, 0.188, 5.2, 0.35, 7.1], "300 to 350": [6.5, 0.176, 4.0, 0.27, 10.6], "350 to 400": [6.0, 0.207, 4.1, 0.23, 15.5], "400 to 450": [5.9, 0.219, 4.0, 0.23, 16.3], "450 to 500": [6.2, 0.222, 3.9, 0.25, 12.5], "500 to 550": [6.1, 0.216, 3.4, 0.23, 8.9], "550 to 600": [6.1, 0.185, 2.7, 0.21, 6.4], "600 to 650": [5.5, 0.16, 1.9, 0.17, 4.9], "650 to 700": [3.9, 0.102, 0.8, 0.1, 3.0], "700 to 750": [2.2, 0.046, 0.2, 0.05, 1.8], "750 to 800": [0.5, 0.01, 0.0, 0.02, 0.5], "800 to 850": [0.2, 0.007, 0.0, 0.01, 0.2]}}, "dielectric_response": {"method": "Perturbation theory in r²SCAN+rVV10 by our DFT code, on a shifted 2×2×2 mesh, with the ions' part from the harmonic modes at Γ. One soft mode can dominate that part in a cell, so these are medians over every cell.", "known_error": "These weren't themselves checked against measurements. In 356 oxide cells both constants were a median 2% above those of a method in VASP, whose static constant erred by about 25% against measured oxides. That one was 1.6 to 1.8 times too high for five of nine films with much La or Zr, and only 0.4 to 0.6 of the four highest measured constants, those of Nb₂O₅, SrTa₂O₆, LaLuO₃ and a bismuth borate.", "electronic_dielectric_constant": 4.18, "static_dielectric_constant": 13.6, "mean_born_charges_e": {"Ga": 2.88, "In": 3.2, "O": -2.07, "Zn": 2.12}}, "run_times": ["r²SCAN+rVV10 relaxation, perturbation theory with a field and Allen–Feldman sums in our DFT code, 6 runs (100 to 102 atoms): 557 to 787 s each on 16 vCPUs (AMD EPYC)."]}